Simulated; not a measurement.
{"formula": "Nb12MoAl3", "space_group": "Pmmm", "property": "Bader charges", "method": {"name": "r²SCAN, with Bader's analysis of the density", "program": "our DFT code", "known_error": "In our tests on over 100 crystals, our DFT code's and VASP's mean charges of an element differed by 0.01 e in the median, and by about 0.3 e at most, in perchlorates, where our DFT code's match a calculation with all the electrons."}, "notes": ["Sites are numbered by element in the order of the structure's list, and are given only where an element's atoms differ by 0.05 e or more.", "A Bader charge is not an oxidation state: in a salt it's usually smaller, and in an alloy it also counts how the atoms share the space.", "Our own script averages the atoms' charges, and gives any maximum of the density on a bond between two like atoms of a non-metal or metalloid to those atoms.", "Electrons between the atoms, as in an electride, count as an atom's unless the density has a maximum there."], "values": {"mean_charges_e": {"Nb": 0.16, "Mo": -0.97, "Al": -0.3}, "charges_of_unlike_sites_e": {"Nb1": 0.2, "Nb2": 0.09, "Nb3": 0.24, "Nb4": 0.05, "Nb5": 0.17, "Al1": -0.22, "Al2": -0.34}, "mean_basin_volumes_Å3": {"Nb": 17.6, "Mo": 20.2, "Al": 15.8}}, "structure": {"cell": {"a": 5.175, "b": 5.225, "c": 10.328}, "sites": [["Nb", "2i", 0.2546, 0, 0], ["Nb", "2j", 0.2568, 0, 0.5], ["Nb", "2r", 0, 0.5, 0.1229], ["Nb", "2r", 0, 0.5, 0.374], ["Nb", "4v", 0.5, 0.2545, 0.2495], ["Mo", "1f", 0.5, 0.5, 0], ["Al", "1h", 0.5, 0.5, 0.5], ["Al", "2q", 0, 0, 0.2512]], "relaxed_in": "r²SCAN", "starting_structure": "a calculated one from the Alexandria database"}, "ground_state": {"method": "r²SCAN", "program": "our DFT code", "energy_above_hull_meV_per_atom": 19, "magnetic_order": "none"}, "run_times": {"this_property": ["Our DFT code, r²SCAN single point with Bader charges (16 atoms, 320 k-points): 26 s on 16 vCPUs (AMD EPYC)."]}}